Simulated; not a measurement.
{"formula": "LaZnAsO", "space_group": "P4/nmm", "property": "point defect", "of": {"defect": "Ni on Zn's site"}, "method": {"name": "r²SCAN supercell at one k-point, searched from several starting structures in PBEsol, relaxed in VASP, given its energies by single points in our DFT code, corrected for its size, and set against HSE06's band edges", "program": "VASP 6.6.1 for the supercells' structures, with our DFT code for their energies, our DFT code for the band edges and the permittivity, and pydefect 0.10.1 for the correction", "known_error": "Twenty-nine levels of Ti to Cu, nearly all in tetrahedral semiconductors, were 0.2 eV from measured ones on average, but both in gaps of over 3.5 eV were 0.8 too high; formation energies were 0.5 eV off for Schottky and Frenkel pairs, nearly all in halides, and a like calculation of neutral oxygen vacancies was 0.8 eV off. All those tests but the oxygen vacancies' had VASP's energies for the supercells, and not our DFT code's. The cells weren't relaxed again in our DFT code, which would usually change the energies only slightly. A capture's relaxation and emission peak are more sensitive to that."}, "notes": ["Charges from +2 to −2 were calculated, in a supercell of 64 atoms whose images lie 11.6 Å apart. There, at one mean-value k-point, away from Γ, VASP relaxed 21 defect structures with PBEsol, and then, with r²SCAN, the best at each charge that the defect held. A relaxation stops, often at its first step in the second functional, once it is predicted to gain under 4 meV more in the first or 8 meV in the second, and that gain is counted. One that runs out of steps may have up to 50 meV left. The size correction (after Kumagai and Oba) uses a static permittivity of 20 to 26 by axis."], "caution": "Some of these results are doubtful; see the notes after them.", "values": {"host_band_gap_eV": 1.31, "stable_charges": [0, -1, -2], "transition_levels": [{"charges": "0/-1", "above_valence_band_eV": 0.6, "below_conduction_band_eV": 0.71}, {"charges": "-1/-2", "above_valence_band_eV": 1.05, "below_conduction_band_eV": 0.26}], "formation_energy_with_fermi_level_at_valence_band_top_eV": {"+2": 1.03, "+1": 0.68, "0": 0.66, "-1": 1.26, "-2": 2.31}, "formation_energy_with_fermi_level_in_mid_gap_eV": 0.6, "growth_for_these_energies": {"favours_the_defect": "most", "chemical_potentials_from_elements_at_0_K_eV": {"Ni": -0.17, "Zn": -0.34}, "in_equilibrium_with": ["solid LaNiAsO from the Materials Project"]}, "unpaired_electrons": {"0": 2, "-1": 1, "-2": 0}, "capture_of_a_carrier": {"charge_before": 0, "captures": "electron", "zero_phonon_line_eV": 0.71, "relaxation_energy_eV": 0.22, "mean_phonon_energy_meV": 21, "huang_rhys_factor": null, "classical_barrier_to_nonradiative_capture_eV": null, "emission_peak_if_radiative_eV": 0.48, "emission_width_at_300_K_eV": 0.26}}, "structure": {"origin_choice": 2, "cell": {"a": 4.09, "c": 9.109}, "sites": [["La", "2c", 0.25, 0.25, 0.3662], ["Zn", "2a", 0.75, 0.25, 0], ["As", "2c", 0.25, 0.25, 0.8314], ["O", "2b", 0.75, 0.25, 0.5]], "relaxed_in": "r²SCAN", "starting_structure": "a calculated one from the Materials Project"}, "ground_state": {"method": "r²SCAN", "program": "our DFT code", "energy_above_hull_meV_per_atom": 0, "magnetic_order": "none"}, "notes_on_the_results": {"notes": ["Aligned by the mean electrostatic potential, HSE06's valence-band top lies 0.22 eV below r²SCAN's, and its conduction-band bottom 0.21 eV above r²SCAN's, whose gap is 0.88 eV with the supercell's settings. Unless it is said below, a deep level stays put while those edges move, so its depth changes by that edge's shift.", "The formation energies and levels are from single points in our DFT code with r²SCAN, at the same k-point, on the structures that VASP relaxed: the perfect cell's and the defect's at charges of +2, +1, 0, −1 and −2. The elements' energies are our DFT code's too, as the chemical potentials are. The structures, the spins, the orbitals that decide which states count and the relaxation that follows a capture are VASP's. So are r²SCAN's own gap and band edges above.", "No positive state was found to be stable in the gap (though the crossing (+1/0) lies only 0.02 eV inside the valence band).", "At a charge of 0, with two unpaired electrons and 66% of the atoms' spin on one Ni, it has 4 As at 2.51 Å and 4 Zn at 2.79 to 2.87 Å, where Zn had 4 As at 2.56 Å and 4 Zn at 2.89 Å. At a charge of −1, with one unpaired electron and 78% of the atoms' spin on one Ni, it has 4 As at 2.56 Å and 4 Zn at 2.76 Å, where Zn had 4 As at 2.56 Å and 4 Zn at 2.89 Å. At a charge of −2, it has 4 As at 2.55 to 2.64 Å and 4 Zn at 2.67 to 2.71 Å, where Zn had 4 As at 2.56 Å and 4 Zn at 2.89 Å.", "At a charge of 0 the defect can capture an electron from the conduction-band bottom, which frees 0.71 eV. The atoms then move, by 1.9 amu^½ Å in mass-weighted distance, and give 0.22 eV to phonons, so the emission peaks at 0.48 eV. Of that relaxation, 0.11 eV is the correction for the cell's size, mostly for the ions' polarisation beyond it. The motion and its forces are only those within the cell. By the forces that set off that motion, the phonons' mean energy is 21 meV. That makes the band 0.16 eV wide at half its height in the cold, and 0.26 eV at 300 K. The classical barrier to capture and the Huang–Rhys factor are too sensitive to the small forces that were left on the initial structure to be given. Any error in HSE06's gap passes into these energies. Stiff modes rule the phonons' mean energy, so a Huang–Rhys factor made from it would be a lower bound. This isn't the light of a transition within Ni's own d or f shells, which wasn't calculated. In our tests in GaN, this method's emission peaks were 0.15 to 0.9 eV too low.", "Where Ni has a partly filled d or f shell, its levels are less sure, since r²SCAN misplaces such a shell. That near the conduction-band bottom, and at so high a charge, (−1/−2) may not lie in the gap at all, given the error of the correction for the cell's size.", "O₂ is taken as no richer than at 1000 K and 1 bar, and all else is at 0 K. With the Fermi level less than 0.16 eV below the conduction-band bottom its energy is below zero, so it would form until it had pushed the Fermi level back.", "At a charge of +2 and +1, where it isn't stable, the last carriers may be the band's own, which only so small a cell holds near the defect. An electron that might trap itself beside it wasn't sought. Only the nearest neighbours are listed, so longer bonds may be left out.", "The remaining notes are on the crystal's structure and ground state.", "At its size, the gap in r²SCAN is typically 20 to 40% too narrow, by our tests, and can be under half the real one."]}, "run_times": {"this_property": ["Our DFT code, r²SCAN single point, 7 runs: from 7 s (8 atoms, 64 k-points) to 2.8 min (64 atoms, 1 k-point, spin-polarised, charged cell) on 4 vCPUs, summing to 12 min.", "Our DFT code, HSE06 single point with band energies (8 atoms, 147 k-points, bands at 3 k-points): 74 s on 16 vCPUs (AMD EPYC).", "Our DFT code, r²SCAN single point with band energies (8 atoms, 128 k-points, bands at 4 k-points): 8 s on 4 vCPUs (AMD EPYC).", "Our DFT code, r²SCAN DFPT Γ-point phonons, permittivity and Born charges with their ground state (8 atoms, 144 k-points, 1,152-point k-mesh for the density and further k-points of its own for the field's response): 57 s on 16 vCPUs (AMD EPYC).", "pydefect, finite-size charge corrections, 26 runs: 2 to 3 s each on 4 vCPUs, summing to 53 s.", "Its runs, timed or not, include those on the perfect crystal, and any on an element, but not those behind its hull of competing phases."]}}